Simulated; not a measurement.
{"title": "A matched pair for the selective deposition of HfO₂: HfCl₄, with SiMe₃(NMe₂) as the inhibitor, on Cu(111) and on bare HfO₂", "precursor": "HfCl₄ [hafnium tetrachloride]", "inhibitor": "SiMe₃(NMe₂) [(dimethylamino)trimethylsilane]", "series": ["Selective deposition: HfCl₄ [hafnium tetrachloride], after SiMe₃(NMe₂) [(dimethylamino)trimethylsilane], on two surfaces. The first is bare Cu(111), and the second is each member in turn"], "method": "Plane-wave PAW DFT, on periodic slabs. Learned potentials quenched any glass and proposed the poses and paths, and r²SCAN+rVV10 refined the lowest, so it gives the structures, bond lengths and charges. The other functionals' energies are single points on those structures, with hybrids only where the slab has a gap. A lower pose or path may exist, and only a few sorts of first reaction were searched. On a layer those were up to three sorts at what is left of the surface, and one attack on the inhibitor.", "known_errors": "Such calculations failed our test of whether they predict a measured selectivity. A kinetic rule, which we fixed beforehand, turned their energies into a call of growth on one surface, on the other, or with no selectivity. It was right for 22 of 50 published cases (44%), where always saying “no selectivity” is right for 25. Of the 25 selective cases it got 6 and had 3 backwards, and it called 9 of the other 25 selective. Where all the functionals agreed it was right for 19 of 38. On 24 further cases it got 11, as does that same guess. This tests the slabs, the energies and that rule together, and says nothing of any one energy's accuracy. The simpler comparisons of rates that are given here weren't tested themselves, and neither they nor the methods' agreement should be read as a forecast of whether or where a film grows. Each surface is one small, ideal patch, which is taken to stay as it is. A rate is that of the most reactive site that was found, however scarce, so a face with few such sites can seem as reactive as one with many. Steps, grain boundaries, dirt, later reactions, the precursor's decomposition in the gas and the growth of nuclei are left out, so a ratio of first steps' rates isn't a film's selectivity. This method's transition states missed our check against measurements: r²SCAN+rVV10 put 18 of 19, mostly of small molecules on silicon and metals, lower against the gas than experiments do, and was off by 0.38 eV on average (76% of their mean size, or 3.7 decades in a rate at 250 °C), and rev-vdW-DF2 by 0.30 eV (59%). A second check judged r²SCAN+rVV10's mean errors by pass marks that we fixed beforehand. Its measurements are mostly of small molecules, and its desorptions mostly of weakly bound ones, near 200 K. The 55 free-energy barriers to desorption from metals were 22% off, mostly too high, which passes, but is no better than guessing one value for all (rev-vdW-DF2 was 30% off, mostly too low, and misses). Without Au and Ag r²SCAN+rVV10's error is 32%, which would miss. The 31 on bare oxides and graphite were 18% off, which passes (rev-vdW-DF2 was 29% off, and misses). The 20 prefactors of desorption were 1.5 decades off, mostly too high, which only just passes, but is no better than guessing one value for all. The 16 free-energy barriers to a first reaction on metals were 26% off, mostly too low, which misses (rev-vdW-DF2 was 26% off, mostly too low, and misses). The 14 free-energy barriers to a layer's decomposition on metals were 51% off, mostly too high, which misses, and is no better than guessing one value for all (rev-vdW-DF2 was 50% off, and misses). The worst was four times too high, in a perfect layer that left its fragments no free site, and 3 more layers gave no value. The 10 chances that a precursor reacts at a collision were 4.2 decades off, too high in 8, which misses, and is no better than guessing one value for all (rev-vdW-DF2 was 4.0 decades off, too high in 8, and misses). About half of those references are our estimates from the dose that saturates a face, whereas the calculation is for its best site. The 12 chances that H₂ or CH₄ reacts at a collision with a metal were 1.6 decades off, too high in 12, which passes (rev-vdW-DF2 was 1.0 decades off, too high in 10, and passes). The 43 full layers' densities were 27% off, which misses. On metals the outcome was right for 42 of 43 molecules that react on heating, and 18 of 27 that leave whole, which misses. Another 5 of its slowest cases hadn't ended. No rate was checked for a precursor of Mo, Ru or Hf, on a native oxide, or for any precursor on a layer.", "definitions": "Energies are electronic ones, in eV, with no zero-point term. A binding energy, a top and a reaction energy count from the surface and the molecule apart, and are negative where they lie lower. A reaction's top is its highest saddle, or what stands in for one, and its products may lie higher still. Its barrier is that top above the whole molecule's bound state, as it's given. No barrier was searched between that state and the gas or a path's start, so the desorption barrier is taken as the binding's size. A reaction's values are those of the site where its path was followed, and its product may lie lower at another. A table of the fastest reaction's rates takes each method's own fastest at each temperature. But on a layer each reaction's way in from the gas was followed too, and gives the top where it's the harder step. A star marks what is bound to the surface, and ·H a molecule or ligand that has taken up a hydrogen.", "rates": {"about": "Rates are by transition-state theory, from each named method's energies on r²SCAN+rVV10's structures, with a value for each temperature. The spread is the range of the methods' logarithms. rev-vdW-DF2 and optB88-vdW are close kin, so their agreement shows little. Gases are ideal, with their translation, rigid rotation, symmetry number and spin. Calculated vibrations are r²SCAN+rVV10's harmonic ones, of the whole molecule and of the surface's light atoms that it engages. A small imaginary one counts as real, and any under 50 cm⁻¹ is raised to that. Vibrations from the clean face are r²SCAN+rVV10's harmonic ones for the same sort of state without the inhibitor, so they leave out any entropy that crowding takes. Estimated vibrations come from a rule of ours, which turns a gas's rigid motions into soft vibrations and is fitted to calculated ones, so their prefactors are only typical ones. On 919 calculated states, most of them outside that fit, it misses the free energy's thermal part by 12% on average (about 13-fold in a rate at 280 °C), and by far more with bulky ligands, so it's shifted to match a like calculated state where there is one. Every site is taken to cover 0.2 nm², to match the calculated one, to ignore its neighbours and to trap each molecule that strikes it while it's empty. Desorption follows from that by detailed balance. “At once” marks a constant over kT/h, about 10¹³ s⁻¹, where this theory fails and no spread is given. A reaction's rate is how fast an unreacted site is converted for good, if that were its only reaction. A product can fall back until its by-product leaves, or until a further step uses it up, which is assumed to take a second. Only the time that a site spends unreacted is counted, so a rate can exceed that step's. A reaction with no barrier, whose product lies below the bound molecule, is taken straight from the gas, with no wait as that molecule, so its rate is an upper limit. An H atom that splits off an arriving molecule on a metal is assumed not to return. The rate includes the wait for a molecule, so it can't exceed the collisions, and methods that all reach that limit may still differ on the barrier. Tunnelling, other conformers and a weakly bound molecule's free gliding are left out, so the spread isn't the whole error. These are single steps on an ideal face, and not rates of growth.", "celsius": [150, 250, 350], "pressures_Pa": {"precursor": 10, "inhibitor": 100}}, "surfaces": {"Cu(111)": {"is": "bare Cu(111)", "work_function_eV": {"r²SCAN+rVV10": 4.93}}, "bare HfO₂": {"is": "bare amorphous HfO₂", "note": "This is one patch of 1.2 nm² of one glass, whose sites differ from each other and from other patches'.", "slab's_band_edges_from_the_vacuum_eV": {"r²SCAN+rVV10": {"highest_filled": -7.09, "lowest_empty": -2.8}, "HSE06-D3(BJ)": {"highest_filled": -7.79, "lowest_empty": -2.43}}}}, "precursor_on_the_clean_surfaces": {"Cu(111)": {"cell": "0.88 nm², 64 atoms before the gas, 4×4 k-points and 510 eV", "whole_molecule": {"held_by": "4 bonds between its Hf and the face's Cu and 3 bonds between its Cl and the face's Cu", "shortest_distances_Å": {"its Hf to the face's Cu": 2.51, "its Cl to the face's Cu": 2.43}, "its_most_stretched_bond": "Hf–Cl, by 8%", "bader_charge_of_the_bound_molecule_e": -0.3, "binding_energy_eV": {"r²SCAN+rVV10": -1.24, "rev-vdW-DF2": -0.72, "optB88-vdW": -0.78, "spread": "0.52 eV (42%)"}, "vibrations": "calculated", "desorption": {"log10_prefactor_per_second_at_250_C": 16.5, "log10_rate_constant_per_second": {"r²SCAN+rVV10": [3.0, 5.6, 7.4], "rev-vdW-DF2": [9.2, 10.6, 11.6], "optB88-vdW": [8.5, 10.1, 11.1], "spread": [6.2, 5.0, 4.2]}}}, "fastest_reaction_by_r²SCAN+rVV10_at_250_C": {"equation": "HfCl₄ → HfCl₃* + Cl*", "doubts": ["Some of these results are doubtful; see the notes after them."], "sort": "scission of its Hf–Cl bond", "lengths_at_its_top_Å": {"Hf–Cl, parting": 2.95}, "bader_charge_of_the_gas's_atoms_at_its_end_e": -0.21, "barrier_eV": {"r²SCAN+rVV10": 0.13, "rev-vdW-DF2": 0.08, "optB88-vdW": 0.08, "spread": "0.05 eV (38%)"}, "top_eV": {"r²SCAN+rVV10": -1.11, "rev-vdW-DF2": -0.64, "optB88-vdW": -0.7, "spread": "0.47 eV (42%)"}, "reaction_energy_eV": {"r²SCAN+rVV10": -1.19, "rev-vdW-DF2": -0.71, "optB88-vdW": -0.77, "spread": "0.48 eV (40%)"}, "vibrations": "calculated", "log10_prefactor_per_second_at_250_C": 12.8, "notes_on_the_results": {"doubts": ["By r²SCAN+rVV10 at 250 °C its product mostly falls back, so its rate rests on the assumed further step, and would be higher if that is quicker, as when its parts move apart on the metal or one of them desorbs."]}}, "log10_rate_of_the_fastest_reaction_per_site_per_second": {"r²SCAN+rVV10": [0.0, -1.4, -3.1], "rev-vdW-DF2": [-4.6, -6.1, -7.0], "optB88-vdW": [-3.9, -5.5, -6.5], "spread": [4.6, 4.7, 3.9]}}, "bare HfO₂": {"cell": "1.19 nm², 93 atoms before the gas, 1×1 k-points and 540 eV", "doubts": ["Some of these results are doubtful; see the notes after them."], "whole_molecule": {"held_by": "2 bonds between its Hf and the face's O and 2 bonds between its Cl and the face's Hf", "shortest_distances_Å": {"its Hf to the face's O": 2.04, "its Cl to the face's Hf": 2.45}, "its_most_stretched_bond": "Hf–Cl, by 22%", "bader_charge_of_the_bound_molecule_e": -0.1, "binding_energy_eV": {"r²SCAN+rVV10": -3.71, "rev-vdW-DF2": -3.18, "optB88-vdW": -3.41, "HSE06-D3(BJ)": -3.98, "ωB97M-V": -3.96, "spread": "0.80 eV (22%)"}, "vibrations": "calculated", "desorption": {"log10_prefactor_per_second_at_250_C": 17.2, "log10_rate_constant_per_second": {"r²SCAN+rVV10": [-25.7, -17.5, -11.9], "rev-vdW-DF2": [-19.3, -12.3, -7.6], "optB88-vdW": [-22.2, -14.6, -9.5], "HSE06-D3(BJ)": [-29.0, -20.1, -14.1], "ωB97M-V": [-28.6, -19.9, -13.9], "spread": [9.7, 7.8, 6.5]}}}, "fastest_reaction_by_r²SCAN+rVV10_at_250_C": {"equation": "HfCl₄ → HfCl₃* + Cl*", "doubts": ["Some of these results are doubtful; see the notes after them."], "sort": "scission of its Hf–Cl bond", "lengths_at_its_top_Å": {"Hf–Cl, parting": 2.58, "Hf–O, forming": 2.01, "Cl–Hf, forming": 2.98}, "bader_charge_of_the_gas's_atoms_at_its_end_e": -0.07, "barrier_eV": {"r²SCAN+rVV10": 0.03, "rev-vdW-DF2": 0.03, "optB88-vdW": 0.01, "HSE06-D3(BJ)": 0.04, "ωB97M-V": 0.03, "spread": "0.03 eV"}, "top_eV": {"r²SCAN+rVV10": -3.68, "rev-vdW-DF2": -3.15, "optB88-vdW": -3.4, "HSE06-D3(BJ)": -3.94, "ωB97M-V": -3.92, "spread": "0.79 eV (21%)"}, "reaction_energy_eV": {"r²SCAN+rVV10": -3.98, "rev-vdW-DF2": -3.43, "HSE06-D3(BJ)": -4.26, "ωB97M-V": -4.16}, "vibrations": "calculated and estimated", "log10_prefactor_per_second_at_250_C": 13.2, "notes_on_the_results": {"doubts": ["By r²SCAN+rVV10 at 250 °C its product mostly falls back, so its rate rests on the assumed further step, and would be higher if that is quicker.", "Its top has no imaginary vibration among the atoms that were moved, so it's very flat, or needs more of the face to move."]}}, "log10_rate_of_the_fastest_reaction_per_site_per_second": {"r²SCAN+rVV10": [3.2, 2.6, 2.2], "rev-vdW-DF2": [3.1, 2.6, 2.2], "optB88-vdW": [3.0, 2.5, 2.1], "HSE06-D3(BJ)": [3.4, 2.8, 2.4], "ωB97M-V": [2.4, 2.0, 1.7], "spread": [1.0, 0.8, 0.7]}, "notes_on_the_results": {"doubts": ["The bound molecule has a bond far longer than in the gas (Hf–Cl, by 22%), so it's only loosely called whole."]}}}, "inhibitor_on_the_clean_surfaces": {"Cu(111)": {"cell": "0.88 nm², 64 atoms before the gas, 4×4 k-points and 510 eV", "whole_molecule": {"held_by": "no bond or hydrogen bond, going by distances", "shortest_distances_Å": {"its N to the face's Cu": 2.36}, "its_most_stretched_bond": "Si–N, by 4%", "bader_charge_of_the_bound_molecule_e": 0.0, "binding_energy_eV": {"r²SCAN+rVV10": -0.93, "rev-vdW-DF2": -0.66, "optB88-vdW": -0.81, "spread": "0.27 eV (29%)"}, "vibrations": "calculated", "desorption": {"log10_prefactor_per_second_at_250_C": 18.0, "log10_rate_constant_per_second": {"r²SCAN+rVV10": [7.8, 9.7, 11.0], "rev-vdW-DF2": [11.0, 12.4, "at once"], "optB88-vdW": [9.2, 10.9, 12.0], "spread": [3.2, 2.7, null]}}}, "fastest_reaction_by_r²SCAN+rVV10_at_250_C": {"equation": "SiMe₃(NMe₂) → C₅H₁₄NSi* + H*, by C–H scission", "doubts": ["Some of these results are doubtful; see the notes after them."], "sort": "scission of one of its C–H bonds", "lengths_at_its_top_Å": {"C–H, parting": 2.1}, "bader_charge_of_the_gas's_atoms_at_its_end_e": -0.26, "barrier_eV": {"r²SCAN+rVV10": 0.96, "rev-vdW-DF2": 0.87, "optB88-vdW": 0.94, "spread": "0.09 eV (9%)"}, "top_eV": {"r²SCAN+rVV10": 0.03, "rev-vdW-DF2": 0.21, "optB88-vdW": 0.13, "spread": "0.18 eV"}, "reaction_energy_eV": {"r²SCAN+rVV10": -0.37, "rev-vdW-DF2": -0.09, "optB88-vdW": -0.17, "spread": "0.28 eV (76%)"}, "vibrations": "calculated", "log10_prefactor_per_second_at_250_C": 13.2, "notes_on_the_results": {"doubts": ["By r²SCAN+rVV10 at 250 °C its H could return within a second, so its rate holds only if that H is carried off."]}}, "log10_rate_of_the_fastest_reaction_per_site_per_second": {"r²SCAN+rVV10": [0.8, 0.7, 0.7], "rev-vdW-DF2": [-1.3, -1.0, -0.8], "optB88-vdW": [-0.3, -0.2, -0.1], "spread": [2.1, 1.7, 1.5]}, "other_reactions": [{"equation": "SiMe₃(NMe₂) → SiMe₃* + NMe₂*", "r²SCAN+rVV10": {"top_eV": 0.87, "reaction_energy_eV": -0.45}}]}, "bare HfO₂": {"cell": "1.19 nm², 93 atoms before the gas, 1×1 k-points and 540 eV", "whole_molecule": {"held_by": "1 bond between its N and the face's Hf", "shortest_distances_Å": {"its N to the face's Hf": 2.37}, "its_most_stretched_bond": "Si–N, by 6%", "bader_charge_of_the_bound_molecule_e": 0.08, "binding_energy_eV": {"r²SCAN+rVV10": -1.8, "rev-vdW-DF2": -1.54, "optB88-vdW": -1.76, "HSE06-D3(BJ)": -1.94, "ωB97M-V": -1.91, "spread": "0.40 eV (22%)"}, "vibrations": "calculated", "desorption": {"log10_prefactor_per_second_at_250_C": 19.0, "log10_rate_constant_per_second": {"r²SCAN+rVV10": [-0.8, 3.0, 5.6], "rev-vdW-DF2": [2.3, 5.5, 7.7], "optB88-vdW": [-0.3, 3.4, 5.9], "HSE06-D3(BJ)": [-2.4, 1.7, 4.5], "ωB97M-V": [-2.1, 2.0, 4.7], "spread": [4.7, 3.8, 3.2]}}}, "fastest_reaction_by_r²SCAN+rVV10_at_250_C": {"equation": "SiMe₃(NMe₂) → SiMe₃* + NMe₂*", "doubts": ["Some of these results are doubtful; see the notes after them."], "sort": "scission of its Si–NMe₂ bond", "lengths_at_its_top_Å": {"Si–N, parting": 2.3, "Si–O, forming": 1.78, "N–Hf, forming": 2.21}, "bader_charge_of_the_gas's_atoms_at_its_end_e": 0.28, "barrier_eV": {"r²SCAN+rVV10": 0.79, "rev-vdW-DF2": 0.89, "optB88-vdW": 0.88, "HSE06-D3(BJ)": 0.8, "ωB97M-V": 0.74, "spread": "0.15 eV (19%)"}, "top_eV": {"r²SCAN+rVV10": -1.01, "rev-vdW-DF2": -0.65, "optB88-vdW": -0.89, "HSE06-D3(BJ)": -1.14, "ωB97M-V": -1.17, "spread": "0.52 eV (51%)"}, "reaction_energy_eV": {"r²SCAN+rVV10": -2.64, "rev-vdW-DF2": -2.24, "optB88-vdW": -2.5, "HSE06-D3(BJ)": -2.84, "ωB97M-V": -2.77, "spread": "0.60 eV (23%)"}, "vibrations": "calculated", "log10_prefactor_per_second_at_250_C": 11.1, "notes_on_the_results": {"doubts": ["A path with a saddle 0.20 eV lower was passed over, for its poorer product or its other stages.", "Its reaction energy is that of a lower form of the product, to which no way was calculated."]}}, "log10_rate_of_the_fastest_reaction_per_site_per_second": {"r²SCAN+rVV10": [2.0, 3.7, 4.4], "rev-vdW-DF2": [0.8, 2.4, 1.7], "optB88-vdW": [0.9, 2.9, 3.5], "HSE06-D3(BJ)": [1.8, 3.6, 4.6], "ωB97M-V": [2.5, 4.2, 4.9], "spread": [1.7, 1.8, 3.2]}}}, "inhibitor_layers": {"Cu(111)": {"form": "a layer of SiC₅H₁₄N from SiMe₃(NMe₂), held by C–Cu bonds (SiMe₃(NMe₂) → SiC₅H₁₄N* + ½ H₂)", "height_Å": 6.2, "bonds_to_the_face": {"C–Cu": {"for_each_molecule": 1.5, "mean_Å": 2.17}, "N–Cu": {"for_each_molecule": 0.2, "mean_Å": 2.19}}, "share_of_the_face_hidden_from_above": 0.98, "widest_opening_from_above_Å": 0.5, "widest_opening_with_one_missing_Å": 5.2, "notes_on_the_results": {"doubts": ["By r²SCAN+rVV10 this form wouldn't be taken up in 100 s at 100 Pa and then stay for a second, between 100 and 300 °C, so the layer may not form.", "At 200 °C, with the inhibitor at 100 Pa and what it gives off at 0.1 Pa, this layer's free energy is about 2.2 eV a cell above that of the clean face, by r²SCAN+rVV10 and a lone molecule's thermal terms. So it would fill only with more of the inhibitor, or less of that gas."]}}, "bare HfO₂": {"form": "a layer of SiC₃H₉ and C₂H₆N from SiMe₃(NMe₂), held by Si–O bonds (SiMe₃(NMe₂) → SiC₃H₉* + C₂H₆N*)", "doubts": ["Some of these results are doubtful; see the notes after them."], "molecules_in_the_cell": 1, "molecules_per_nm2": 0.8, "height_Å": 3.9, "bonds_to_the_face_of_its_largest_fragment": {"Si–O": {"for_each_molecule": 1.0, "mean_Å": 1.68}}, "share_of_the_face_hidden_from_above": 0.43, "widest_opening_from_above_Å": 6.2, "notes_on_the_results": {"doubts": ["The layer that we call full hides 43% of the face, not counting the face's own groups, and has an opening 6.2 Å wide. One more molecule can be added, and only our criterion on its energy stops the layer there.", "Its first molecule's energy is -2.20 eV in r²SCAN+rVV10, where the separate calculation of its reactions on the clean face gave -2.64, at another site or in another pose or cell."]}}}, "precursor_on_a_full_layer": {"Cu(111)": "It wasn't calculated, since this layer isn't shown to stay at any of these temperatures, by any of the methods.", "bare HfO₂": {"cell": "1.19 nm², with 115 atoms in the slab and its layer, 1×1 k-points and a cutoff of 540 eV", "whole_molecule": {"held_by": "bonding of its Hf to the face's O and bonding of its Cl to the face's Hf", "shortest_distances_Å": {"its Hf to the face's O": 2.06, "its Cl to the face's Hf": 2.52}, "height_of_its_Hf_above_the_undisturbed_layer's_highest_heavy_atom_Å": -2.2, "bader_charge_of_the_bound_molecule_e": -0.15, "binding_energy_eV": {"r²SCAN+rVV10": -3.07, "rev-vdW-DF2": -2.61, "optB88-vdW": -2.9, "HSE06-D3(BJ)": -3.46, "ωB97M-V": -3.45, "spread": "0.85 eV (28%)"}, "vibrations": "estimated", "desorption": {"log10_prefactor_per_second_at_250_C": 17.1, "log10_rate_constant_per_second": {"r²SCAN+rVV10": [-18.2, -11.4, -6.9], "rev-vdW-DF2": [-12.7, -7.0, -3.2], "optB88-vdW": [-16.2, -9.8, -5.5], "HSE06-D3(BJ)": [-22.9, -15.2, -10.0], "ωB97M-V": [-22.6, -15.0, -9.9], "spread": [10.2, 8.2, 6.8]}}}, "fastest_reaction_by_r²SCAN+rVV10_at_250_C": {"equation": "[C₂H₆N]* + HfCl₄ → Cl* + [C₂H₆N]HfCl₃*, where the inhibitor's group is in square brackets", "doubts": ["Its way in between the inhibitors wasn't followed all the way from the gas, and may have a higher point.", "Some of these results are doubtful; see the notes after them."], "sort": "an attack at the N that anchors the inhibitor, with a ligand going to the face's Hf", "vibrations": "estimated", "notes_on_the_results": {"doubts": ["No barrier was found on the path to its product, so its rate is an upper limit.", "That nothing hinders its way from the gas is the learned potential's finding alone.", "Other bonds changed too, or an inhibitor was pushed up, and the energies include that."]}}, "log10_rate_of_the_fastest_reaction_per_site_per_second": {"r²SCAN+rVV10": [4.2, 4.1, 4.1], "rev-vdW-DF2": [4.2, 4.1, 4.1], "optB88-vdW": [4.2, 4.1, 4.1], "HSE06-D3(BJ)": [4.2, 4.1, 4.1], "ωB97M-V": [4.2, 4.1, 4.1], "spread": [0.0, 0.0, 0.0]}, "other_reactions": [{"equation": "HfCl₄ → HfCl₃* + Cl*", "doubts": ["Some of these results are doubtful; see the notes after them."], "notes_on_the_results": {"doubts": ["Its top is a constrained structure, and no saddle.", "At 250 °C its product mostly falls back.", "No top was located before its product, and none is given. A constrained structure beyond that product stands in for one in its rates, which would be about the same without it."]}}, {"equation": "HfCl₄ → its products* (Hf–Cl parted)", "doubts": ["Some of these results are doubtful; see the notes after them."], "notes_on_the_results": {"doubts": ["No barrier was found.", "That nothing hinders its way from the gas is the learned potential's finding alone."]}}]}}, "precursor_on_a_layer_with_one_molecule_missing": {"Cu(111)": "It wasn't calculated, since this layer isn't shown to stay at any of these temperatures, by any of the methods.", "bare HfO₂": "The cell holds one molecule, so this is the clean surface."}, "comparison": {"about": "These are calculated steps on ideal slabs, and no forecast of whether or where a film grows, even where the methods agree. A rule that we built on such steps called 22 of 50 published cases of selective deposition rightly (44%), where always saying “no selectivity” gets 25. What follows comes from the same states as the rates above. The precursor's uptake is how often an empty site gains it for at least a second. Where the bound molecule stays that long, every collision is assumed to count, less any that a calculated saddle before that state turns back. Otherwise it's the collisions times the chance of its likeliest reaction that leaves its central atom there. It has a range where a product can fall back or carry that atom off, or where the whole molecule, if it ignored its neighbours, would fill most sites but leaves within a second, as the further step that uses that state up takes a second or no time. Where r²SCAN+rVV10 has a by-product leave within that second, its calculated exit is the further step, and gives no range. By our own criterion the inhibitor stays where a lone molecule takes the layer's form within 100 s at 100 Pa, and then can't return to the gas within a second. A form that loses an H to a metal, or an acidic one to a bare metallic nitride's N or a metal's adsorbed O (whose hop to the metal is assumed), stays instead unless it's over 0.2 eV uphill in free energy, with that H adsorbed or gone as H₂ at 0.1 Pa, and always where we lack the H's energy. The layer is then taken to be complete, unless heat removes one of its molecules, or takes one over the top of a scission on a metal (other than a β hydrogen's), within a second, which may only thin it, and the precursor then has no rate. Nor has it where a form that wouldn't last crosses such a top, or loses one of two fragments other than H, sooner than it returns to the gas. Otherwise, where no form stays the surface is taken to be clean, though a few molecules may still break there, and where only another form does, whose layer wasn't calculated, the precursor has no rate. A layer is full by our own cut-off on what a further molecule gains, and a missing molecule's site is as it was before the inhibitor came. Further bonds, cross-links and reactions of a molecule's leftover ligands are left out, and only a few sorts of loss were searched. A form that has given off a by-product is assumed not to return, though on a hydroxylated oxide it might, by taking a neighbouring OH's proton.", "the_inhibitor's_fate": {"Cu(111)": {"r²SCAN+rVV10": ["doesn't stay", "doesn't stay", "doesn't stay"], "rev-vdW-DF2": ["doesn't stay", "doesn't stay", "doesn't stay"], "optB88-vdW": ["doesn't stay", "doesn't stay", "doesn't stay"]}, "bare HfO₂": {"note": "These leave out its decomposition, which has no calculated rate.", "r²SCAN+rVV10": ["stays", "stays", "stays"], "rev-vdW-DF2": ["stays", "stays", "stays"], "optB88-vdW": ["stays", "stays", "stays"], "HSE06-D3(BJ)": ["stays", "stays", "stays"], "ωB97M-V": ["stays", "stays", "stays"]}}, "log10_of_the_precursor's_uptake_on_Cu(111)_over_that_on_bare HfO₂": {"without the inhibitor": {"r²SCAN+rVV10": ["-3.0 to 0.0", "-5.5 to 0.0", "-7.2 to 0.0"], "rev-vdW-DF2": ["-8.8 to 0.0", "-10.2 to 0.0", "-11.1 to -0.1"], "optB88-vdW": ["-8.1 to 0.0", "-9.6 to 0.0", "-10.6 to 0.0"], "spread": [5.8, 4.7, 3.9]}}, "at_250_C": {"the inhibitor": "By r²SCAN+rVV10, on Cu(111) the inhibitor doesn't stay, and on bare HfO₂ it stays. On bare HfO₂ the layer that we call full hides only 43% of the face, not counting any groups of the face's own. On bare HfO₂ no rate is given for the layer's loss by heat or H₂O.", "without the inhibitor": "By r²SCAN+rVV10, on Cu(111) the precursor is taken up by reacting (HfCl₄ → HfCl₃* + Cl*), at about 10^-1 s⁻¹, or at about 10^4 s⁻¹ if that product, which can fall back, is used up at once. On bare HfO₂ the precursor binds by 3.7 eV and stays, and is assumed to be taken up at every collision, which is an upper limit, as any barrier on its way in is left out. On bare HfO₂ its bound state already has a bond far longer than in the gas, and so is partly reacted. Its calculated uptake is left undecided between the two by all 3 methods."}}, "run_times": {"about": "Measured hours of all the calculations that this pair draws on, most of which other records share. A card is a GPU.", "programs": ["dft", "dft", "PET-MAD-S 1.6.0", "simple-dftd3 1.7"], "r²SCAN+rVV10": {"core_hours": 524.34}, "rev-vdW-DF2": {"core_hours": 50.59}, "optB88-vdW": {"core_hours": 57.57}, "HSE06-D3(BJ)": {"core_hours": 97.62, "card_hours": 0.01}, "ωB97M-V": {"core_hours": 182.69, "card_hours": 0.01}, "searches, and other runs": {"core_hours": 200.29, "card_hours": 0.14}}}